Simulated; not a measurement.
{"formula": "AgP2", "space_group": "P2_1/c", "property": "surface energy and band edges", "of": {"face": "(1 0 -1)", "termination": "Ag, with P at 0.38 Å beneath it as cut"}, "method": {"name": "r²SCAN on a slab, with HSE06 for the band edges that are marked so", "program": "dft", "known_error": "In our tests on ten faces, ionisation energies were on average 0.4 eV off in HSE06 and 0.8 in r²SCAN, and up to 1.1 and 1.7 too low (MgO), and seven faces' affinities 0.3 and 0.4 eV off on average, and up to 0.9 and 1.2; the surface energy is untested."}, "notes": ["The band edges given are the crystal's own.", "Broken P–P bonds may be left dangling, and a face that rebonds can have a far lower energy and other band edges.", "The surface stress is rough: in our test on one face of a metal, it went from 0.8 to 1.9 N/m with the mesh and the thickness.", "The cut parts a slightly buckled plane of atoms, and a face that ends in the whole plane can have very different values.", "The cut breaks 10.0 Ag–P (2.50 Å) and 5.0 P–P (2.20 Å) bonds per nm², for the two new faces together.", "The slab is bare and stoichiometric. A learned potential (PET-OMat) chose its cut and starting positions, from which r²SCAN relaxed it, with its middle held. A reconstruction may have been missed."], "caution": "Some of these results are doubtful; see the notes after them.", "values": {"surface_energy_J_per_m2": 0.83, "ionisation_energy_eV": 4.7, "electron_affinity_eV": 3.89, "ionisation_energy_hse06_eV": 4.81, "electron_affinity_hse06_eV": 3.59, "work_function_eV": 4.87, "gap_at_face_eV": 0.0, "tensile_surface_stress_averaged_over_directions_N_per_m": 1.3, "outer_atoms_move_out_from_slab_middle_A": {"Ag": -0.71}}, "structure": {"cell": {"a": 6.212, "b": 5.083, "c": 7.842, "beta": 113.36}, "sites": [["Ag", "4e", 0.142, 0.0494, 0.4016], ["P", "4e", 0.276, 0.7298, 0.6998], ["P", "4e", 0.4114, 0.0942, 0.0843]], "relaxed_in": "r²SCAN", "starting_structure": "a measured one from the Crystallography Open Database", "slab": {"atoms": 36, "thickness_A": 17.1, "surface_cell": {"a": 5.08, "b": 7.84, "gamma": 90.0}}}, "ground_state": {"method": "r²SCAN", "program": "dft", "energy_above_hull_meV_per_atom": 0, "magnetic_order": "none"}, "notes_on_the_results": {"notes": ["Relaxing moves Ag atoms by up to 1.7 Å, so the values are of a face that has rearranged, and may no longer end as it was cut.", "The face has states of its own at the Fermi level. Moments or a larger reconstruction could open a gap and lower the energy.", "In the slab's middle the Fermi level lies 0.2 eV under the crystal's gap. In a thick crystal, charge would pass between the face and the inside and bend the bands, so the ionisation energy and the affinity may be too low by about as much.", "HSE06 was run on a mesh that is coarse for a slab with no gap, so its band edges are less sure.", "Another cut of this face gives 0.81 J/m².", "The remaining notes are on the crystal's structure and ground state.", "At its size, the gap in r²SCAN is typically 20 to 40% too narrow, by our tests, and can be under half the real one."]}, "run_times": {"this_property": ["The learned potential PET-OMat, first guess at the structure, which DFT may not use (12 atoms): 8 s on 4 vCPUs (Intel Xeon).", "The learned potential PET-OMat, screening and relaxations of candidate slabs, 3 runs (at most 128 atoms): from 36 s (1 face) to 3.4 min (12 faces) on 16 vCPUs, summing to 5.2 min.", "r²SCAN relaxation in a fixed cell, 10 runs (cell with vacuum): from 14 s (24 atoms, 15 k-points, 5 steps) to 96 s (36 atoms, 40 k-points, 7 steps) on 16 vCPUs (AMD EPYC), summing to 6.6 min.", "r²SCAN single point, 12 runs: from 8 s (24 atoms, 12 k-points, cell with vacuum) to 91 s (36 atoms, 77 k-points, cell with vacuum) on 16 vCPUs (AMD EPYC), summing to 6.2 min.", "r²SCAN single point, 3 runs: from 16 s (12 atoms, 144 k-points) to 36 s (24 atoms, 12 k-points, cell with vacuum) on 4 vCPUs (AMD EPYC), summing to 69 s.", "r²SCAN single point with band energies, 2 runs (cell with vacuum): 49 s (36 atoms, 24 k-points, bands at 22 k-points) and 84 s (72 atoms, 16 k-points, bands at 20 k-points) on 16 vCPUs (AMD EPYC).", "r²SCAN single point with band energies, 2 runs (12 atoms, bands at 1 k-point): 9 s (72 k-points) and 9 s (90 k-points) on 4 vCPUs (AMD EPYC).", "HSE06 single point with band energies (12 atoms, 72 k-points, bands at 4 k-points): 40 s on 16 vCPUs (AMD EPYC).", "HSE06 single point, 4 runs (cell with vacuum): from 4.5 min (24 atoms, 12 k-points) to 17 min (48 atoms, 4 k-points) on 16 vCPUs (AMD EPYC), summing to 42 min.", "Together these used 17 vCPU-hours.", "These runs were for 4 cuts of its faces together."]}}